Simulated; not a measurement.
{"formula": "CeTa2VO8", "space_group": "C2/m", "property": "magnetocrystalline anisotropy and orbital moments", "method": {"name": "r²SCAN with spin–orbit coupling, by second variation with a local stand-in for r²SCAN's exchange–correlation kernel in the spins' response", "program": "dft", "known_error": "Our tests hardly cover such a crystal, and so don't give its error."}, "notes": ["These values belong to the calculated collinear order, which may well not be the real one, and another order would have others.", "The finest k-mesh has 2,048 points, with 93 empty bands and a smearing of 0.1 eV.", "The remaining notes are on the crystal's structure and ground state.", "In our tests on oxides, the gap in r²SCAN with a U missed measured ones by 0.5 eV on average, and was about as often too wide as too narrow.", "r²SCAN+U can choose the wrong magnetic order, or give one to a crystal that really has none."], "caution": "Some of these results are doubtful; see the notes after them.", "values": {"anisotropy_constant_MJ_per_m3": null}, "structure": {"cell": {"a": 7.128, "b": 6.671, "c": 6.456, "beta": 91.4}, "sites": [["Ce", "2a", 0, 0, 0], ["Ta", "4i", 0.4772, 0, 0.7375], ["V", "2c", 0, 0, 0.5], ["O", "4i", 0.3124, 0, 0.5007], ["O", "4i", 0.3291, 0, 0.9855], ["O", "8j", 0.0094, 0.2106, 0.7176]], "relaxed_in": "r²SCAN+U (U = 1 eV on Ce and 1 eV on V)", "starting_structure": "a calculated one from the Alexandria database"}, "ground_state": {"method": "r²SCAN+U", "program": "dft", "energy_above_hull_meV_per_atom": 145, "magnetic_order": "ferromagnetic", "kind_of_order_is_decided_in_this_method": false}, "notes_on_the_results": {"notes": ["None of the figures below is given as a value, since r²SCAN loses the gap that the crystal has in its ground state.", "Spin–orbit coupling is added to the collinear state by second variation. In r²SCAN the spin moments within atomic spheres are Ce 0.70, V 1.65 μB. This calculation leaves out the U, so its moments and gap differ from the ground state's. The net spin moment gives μ₀M = 0.23 T. The magnetic atoms are taken to be those of Ce and V.", "The easiest direction comes out as b. Spins along [1 0 −0.40] cost 0.212 meV per magnetic atom more, and along [0.35 0 1], the hardest, 0.611. The barrier between the first two is K = 0.44 MJ/m³, to within about 0.17 from the k-points and their smearing.", "Orbital moments within atomic spheres, in second variation, with the spins along b and then along [1 0 −0.40], and positive where parallel to the atom's spin: Ce −0.183 and −0.191; Ta −0.006 and −0.006; V −0.059 and −0.025 μB.", "The remaining notes are on the crystal's structure and ground state.", "The magnetic order is undecided, since the lowest states are too close to rank with confidence."]}, "run_times": {"this_property": ["r²SCAN single point with force-theorem magnetic anisotropy, 2 runs (12 atoms, 256 k-points, spin-polarised): 99 s and 1.7 min (2,048-point k-mesh for the non-self-consistent bands) on 16 vCPUs.", "pymatgen, Ewald sums of magnetic dipoles: 1 s on 4 vCPUs (AMD EPYC).", "Together these used 54 vCPU-minutes."]}}